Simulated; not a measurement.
{"formula": "BaZrWO6", "space_group": "P-31c", "property": "a calculation that gave no result", "of": {"calculation": "a search for hops in a learned potential", "settings": {"ion": "O", "by": "interstitial"}}, "method": {"name": "a search for hops in a learned potential, for the crystal as relaxed in r²SCAN", "program": "UPET 0.3.1, and the DFT code"}, "notes": ["The remaining notes are on the crystal's structure and ground state.", "In a wide-gap oxide of Ti, V, Nb, Ta, Mo or W, the gap in r²SCAN is typically 0 to 15% below the measured edge of absorption, by our tests."], "structure": {"cell": {"a": 5.416, "c": 11.268}, "sites": [["Ba", "2b", 0, 0, 0], ["Zr", "2c", "1/3", "2/3", 0.25], ["W", "2d", "2/3", "1/3", 0.25], ["O", "12i", 0.0226, 0.4018, 0.6517]], "relaxed_in": "r²SCAN", "starting_structure": "a calculated one from the Alexandria database"}, "ground_state": {"method": "r²SCAN", "program": "dft", "energy_above_hull_meV_per_atom": 91, "magnetic_order": "none"}, "notes_on_the_results": {"notes": ["No barrier is given for interstitial O, since the search in the learned potential failed to reach the saddle of a hop that may decide the barrier, and a second search, in PET-OMat, gave no sound path either. So DFT had no sound path to calculate. The search ran in the learned potential PET-MAD, in a supercell of 54 atoms that repeats every 9.4 Å, with the crystal's lattice held. The interstitial and its saddles were then relaxed again in a cell of 324 atoms (16.2 Å), whose energies are given. The potential has no notion of charge. The interstitial can rest in several forms. Form A is at (0.08, 0.50, 0.08), with 1 Zr at 2.10 Å and 1 O at 1.49 Å. Form B, which is 0.03 eV lower, is at (0.26, 0.02, 0.20), with 1 W at 2.15 Å and 1 O at 1.47 Å. Energies are counted from the interstitial's lowest form. The interstitial's lowest hops are one from form B to form A, in which 2 atoms move together, by 1.03 and 0.94 Å, with its saddle at 0.13 eV; one from form B to form B, in which 2 atoms move together, by 3.42 and 0.95 Å, at 0.49 eV (2.11 in the smaller cell); one from form B to form B, in which 2 atoms move together, by 2.80 and 0.95 Å, at 1.24 eV in the smaller cell; one from form B to form A, in which 2 atoms move together, by 2.72 and 2.38 Å, at 1.52 eV; one from form B to form A, in which 2 atoms move together, by 2.72 and 0.95 Å, at 1.55 eV. A saddle that is given only for the smaller cell couldn't be followed into the larger. Of 40 candidate hops, 9 were followed to a saddle. The search dropped 8 of the 40 beforehand, for lying over about 5 eV halfway or for sliding to another resting place. As the potential relaxes them, without DFT, the hops that it followed to a saddle cross the crystal in all three directions at 1.52 eV, which is at best an upper limit. That figure doesn't count as a value. Halfway along, and roughly relaxed by the potential in the smaller cell, 2 hops whose saddles weren't reached lie at 0.26 eV and 0.44 eV. The search broke down there, so that is no result. Their bands had their highest images at 1.53 eV and 2.09 eV when given up, which is no result either. The search was then repeated with PET-OMat as the potential. As the potential relaxes them, without DFT, the hops that it followed to a saddle cross the crystal in the ab plane at 0.83 eV, which fails a check and may be far off. That figure doesn't count as a value. Halfway along, and roughly relaxed by the potential in the smaller cell, 2 hops whose saddles weren't reached lie at 0.46 eV and 0.54 eV. The search broke down there, so that is no result. Their bands had their highest images at 1.40 eV and 4.42 eV when given up, which is no result either. Every barrier, place, length and energy here, but the perfect crystal's, comes from structures that the learned potential relaxed and DFT didn't. Fixed settings of the search for hops, unless a run says otherwise: BFGS relaxes the defect's forms to 0.015 eV/Å or for 150 steps, whichever comes first. Each hop is first relaxed halfway along, in up to 5 of the roomiest ways past the atoms in between. Only hops that may bear on a barrier, and a few more, get a band, by one of those ways. Another way gets one only if its middle lies below that band's top, so a lower way can be missed. A band starts with 5 to 9 images between its ends, and has springs of 1 eV/Å² and the improved tangent. FIRE moves it to 0.3 eV/Å or for 25 steps, and then, with its top image climbing and looser limits for the others, to 0.04 eV/Å or for 80 steps. A band that passes a resting place is split there. A top image that hasn't settled is then moved on its own, by BFGS. A hop is given up if its ends relax to other places, if over 0.12 eV/Å is left on its top image, or if an atom jumps over 2.2 Å between images. In a larger cell BFGS relaxes each form and saddle to 0.01 eV/Å or for 110 steps, with a saddle kept from moving along its unstable mode, or along its band if none is found. It counts as lost there if its fastest atom's distance to one of its 4 nearest neighbours changes by over 0.3 Å. Any band still running 120 minutes into the search is stopped, and so is any relaxation at 180 minutes. Fixed settings of the denser bands in PET-MAD: up to 12 hops that still have no saddle, and may decide the easiest path or the barrier that was asked for, get such bands from two starts, and keep the lower. Those have 7 to 35 images between their ends, whatever number the run has set, and springs of 5 eV/Å². FIRE moves them whole for up to 250 steps, and only then do their top images climb, by BFGS. They are given up 220 minutes into the search, and in this potential the search's other two limits on time are 180 minutes longer than usual. Within one search, any second potential only recalculates the energies, with no atom moved, and its figures aren't given here."]}, "run_times": {"this_calculation": ["The learned potential PET-MAD, relaxations and nudged elastic bands for an interstitial's hops, then single points of the smaller cell in PET-OMat (55 atoms, at least 9 paths, minima and saddles relaxed again with 325 atoms): 4.5 h on 16 vCPUs (AMD EPYC).", "The learned potential PET-OMat, relaxations and nudged elastic bands for an interstitial's hops, then single points of the smaller cell in PET-MAD (55 atoms, at least 19 paths, minima and saddles relaxed again with 325 atoms): 4.3 h on 16 vCPUs (AMD EPYC).", "Together these used 139 vCPU-hours."]}}